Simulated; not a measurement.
{"formula": "BaVO2(AsO4)", "space_group": "P2_1/c", "property": "infrared spectrum", "method": {"name": "r²SCAN, from the harmonic vibrations at Γ and the Born charges", "program": "dft", "known_error": "In our tests of r²SCAN on 200 measured infrared and Raman lines of 41 crystals, half of the frequencies were within 1.6% and nine in ten within 7%, soft ones worst, but no intensity was compared with a measurement."}, "notes": ["By symmetry, the optical modes are 27Ag + 27Bg, seen in Raman spectra alone; and 26Au + 25Bu, seen in infrared spectra alone.", "Only a few kinds of bond are examined in naming a mode's motion, so it may also stretch others.", "The lines are at their harmonic, transverse frequencies. Stability away from Γ wasn't calculated. Intensities are areas, averaged over directions and for a mole of the formula as it's written. A relative one has the largest as 100, and is null where symmetry forbids the line. Brackets give the direction of the field that is absorbed. Only the main shares of the kinetic energy are given.", "The remaining notes are on the crystal's structure and ground state.", "In our tests on thirteen oxides of pentavalent V, the gap in r²SCAN was from 13% narrower than the measured one to 30% wider, and more often wider."], "caution": "Some of these results are doubtful; see the notes after them.", "structure": {"cell": {"a": 5.743, "b": 10.223, "c": 8.913, "beta": 90.78}, "sites": [["Ba", "4e", 0.1443, 0.1947, 0.0869], ["V", "4e", 0.3465, 0.5908, 0.0862], ["As", "4e", 0.3461, 0.6148, 0.7198], ["O", "4e", 0.1037, 0.6381, 0.1602], ["O", "4e", 0.1063, 0.5786, 0.6229], ["O", "4e", 0.2857, 0.6761, 0.8941], ["O", "4e", 0.3092, 0.0621, 0.5225], ["O", "4e", 0.4759, 0.2273, 0.8586], ["O", "4e", 0.4876, 0.0326, 0.2345]], "relaxed_in": "r²SCAN", "starting_structure": "a calculated one from the Materials Project"}, "values": {"infrared_active_lines": 51, "strongest_line_cm-1": 749, "its_intensity_km_per_mol": 934, "total_intensity_km_per_mol": 6708, "highest_polar_longitudinal_frequency_cm-1": 993, "lines": [{"frequency_cm-1": 48, "symmetry": "Ag", "relative_intensity": null, "raman_active": true, "kinetic_energy": "Ba 51%, O 23%, As 20%"}, {"frequency_cm-1": 56, "symmetry": "Bg", "relative_intensity": null, "raman_active": true, "kinetic_energy": "O 76%"}, {"frequency_cm-1": 61, "symmetry": "Au (∥ b)", "relative_intensity": 1, "raman_active": false, "kinetic_energy": "Ba 56%, O 25%"}, {"frequency_cm-1": 72, "symmetry": "Bu (⊥ b)", "relative_intensity": 1, "raman_active": false, "kinetic_energy": "Ba 84%"}, {"frequency_cm-1": 73, "symmetry": "Ag", "relative_intensity": null, "raman_active": true, "kinetic_energy": "Ba 92%"}, {"frequency_cm-1": 82, "symmetry": "Bg", "relative_intensity": null, "raman_active": true, "kinetic_energy": "Ba 50%, O 28%, As 20%"}, {"frequency_cm-1": 83, "symmetry": "Au (∥ b)", "relative_intensity": 0, "raman_active": false, "kinetic_energy": "Ba 86%"}, {"frequency_cm-1": 88, "symmetry": "Bg", "relative_intensity": null, "raman_active": true, "kinetic_energy": "Ba 82%"}, {"frequency_cm-1": 89, "symmetry": "Ag", "relative_intensity": null, "raman_active": true, "kinetic_energy": "Ba 62%, O 18%, As 18%"}, {"frequency_cm-1": 97, "symmetry": "Bg", "relative_intensity": null, "raman_active": true, "kinetic_energy": "Ba 85%"}, {"frequency_cm-1": 99, "symmetry": "Au (∥ b)", "relative_intensity": 4, "raman_active": false, "kinetic_energy": "O 47%, As 27%"}, {"frequency_cm-1": 99, "symmetry": "Bu (⊥ b)", "relative_intensity": 8, "raman_active": false, "kinetic_energy": "Ba 59%, O 19%"}, {"frequency_cm-1": 102, "symmetry": "Ag", "relative_intensity": null, "raman_active": true, "kinetic_energy": "Ba 48%, O 27%, As 18%"}, {"frequency_cm-1": 110, "symmetry": "Au (∥ b)", "relative_intensity": 12, "raman_active": false, "kinetic_energy": "O 42%, Ba 41%"}, {"frequency_cm-1": 111, "symmetry": "Bu (⊥ b)", "relative_intensity": 7, "raman_active": false, "kinetic_energy": "Ba 43%, O 35%, As 17%"}, {"frequency_cm-1": 118, "symmetry": "Ag", "relative_intensity": null, "raman_active": true, "kinetic_energy": "O 42%, As 29%, Ba 27%"}, {"frequency_cm-1": 120, "symmetry": "Bu (⊥ b)", "relative_intensity": 8, "raman_active": false, "kinetic_energy": "O 76%, Ba 16%"}, {"frequency_cm-1": 123, "symmetry": "Bg", "relative_intensity": null, "raman_active": true, "kinetic_energy": "Ba 64%, O 26%"}, {"frequency_cm-1": 123, "symmetry": "Au (∥ b)", "relative_intensity": 1, "raman_active": false, "kinetic_energy": "Ba 40%, O 32%, As 15%"}, {"frequency_cm-1": 130, "symmetry": "Ag", "relative_intensity": null, "raman_active": true, "kinetic_energy": "O 73%"}, {"frequency_cm-1": 138, "symmetry": "Au (∥ b)", "relative_intensity": 4, "raman_active": false, "kinetic_energy": "O 67%"}, {"frequency_cm-1": 152, "symmetry": "Bu (⊥ b)", "relative_intensity": 3, "raman_active": false, "kinetic_energy": "O 46%, V 36%"}, {"frequency_cm-1": 157, "symmetry": "Ag", "relative_intensity": null, "raman_active": true, "kinetic_energy": "O 72%, V 20%"}, {"frequency_cm-1": 165, "symmetry": "Bg", "relative_intensity": null, "raman_active": true, "kinetic_energy": "O 39%, As 35%, V 25%"}, {"frequency_cm-1": 172, "symmetry": "Au (∥ b)", "relative_intensity": 4, "raman_active": false, "kinetic_energy": "O 64%, As 23%"}, {"frequency_cm-1": 172, "symmetry": "Bu (⊥ b)", "relative_intensity": 4, "raman_active": false, "kinetic_energy": "O 50%, As 38%"}, {"frequency_cm-1": 175, "symmetry": "Bg", "relative_intensity": null, "raman_active": true, "kinetic_energy": "O 61%, As 21%, V 18%"}, {"frequency_cm-1": 175, "symmetry": "Ag", "relative_intensity": null, "raman_active": true, "kinetic_energy": "O 49%, As 33%, V 15%"}, {"frequency_cm-1": 180, "symmetry": "Bg", "relative_intensity": null, "raman_active": true, "kinetic_energy": "O 44%, V 26%, As 25%"}, {"frequency_cm-1": 187, "symmetry": "Au (∥ b)", "relative_intensity": 25, "raman_active": false, "kinetic_energy": "O 65%, V 18%"}, {"frequency_cm-1": 193, "symmetry": "Au (∥ b)", "relative_intensity": 0, "raman_active": false, "kinetic_energy": "O 66%, As 18%"}, {"frequency_cm-1": 201, "symmetry": "Bu (⊥ b)", "relative_intensity": 16, "raman_active": false, "kinetic_energy": "O 82%"}, {"frequency_cm-1": 213, "symmetry": "Ag", "relative_intensity": null, "raman_active": true, "kinetic_energy": "O 63%, V 30%"}, {"frequency_cm-1": 223, "symmetry": "Bu (⊥ b)", "relative_intensity": 10, "raman_active": false, "kinetic_energy": "O 62%, As 29%"}, {"frequency_cm-1": 228, "symmetry": "Bg", "relative_intensity": null, "raman_active": true, "kinetic_energy": "V 48%, O 45%"}, {"frequency_cm-1": 232, "symmetry": "Ag", "relative_intensity": null, "raman_active": true, "kinetic_energy": "O 61%, V 22%, As 16%"}, {"frequency_cm-1": 233, "symmetry": "Bg", "relative_intensity": null, "raman_active": true, "kinetic_energy": "O 69%, As 22%"}, {"frequency_cm-1": 236, "symmetry": "Bu (⊥ b)", "relative_intensity": 1, "raman_active": false, "kinetic_energy": "O 68%, V 19%"}, {"frequency_cm-1": 244, "symmetry": "Au (∥ b)", "relative_intensity": 0, "raman_active": false, "kinetic_energy": "O 57%, As 26%"}, {"frequency_cm-1": 244, "symmetry": "Ag", "relative_intensity": null, "raman_active": true, "kinetic_energy": "O 60%, As 21%, V 18%"}, {"frequency_cm-1": 245, "symmetry": "Au (∥ b)", "relative_intensity": 5, "raman_active": false, "kinetic_energy": "O 66%, V 25%"}, {"frequency_cm-1": 246, "symmetry": "Bg", "relative_intensity": null, "raman_active": true, "kinetic_energy": "O 65%, V 19%"}, {"frequency_cm-1": 251, "symmetry": "Bu (⊥ b)", "relative_intensity": 2, "raman_active": false, "kinetic_energy": "O 76%"}, {"frequency_cm-1": 258, "symmetry": "Ag", "relative_intensity": null, "raman_active": true, "kinetic_energy": "O 84%"}, {"frequency_cm-1": 263, "symmetry": "Bg", "relative_intensity": null, "raman_active": true, "kinetic_energy": "O 87%"}, {"frequency_cm-1": 275, "symmetry": "Ag", "relative_intensity": null, "raman_active": true, "kinetic_energy": "O 70%, V 26%"}, {"frequency_cm-1": 275, "symmetry": "Au (∥ b)", "relative_intensity": 0, "raman_active": false, "kinetic_energy": "O 91%"}, {"frequency_cm-1": 279, "symmetry": "Bg", "relative_intensity": null, "raman_active": true, "kinetic_energy": "O 78%, As 15%"}, {"frequency_cm-1": 290, "symmetry": "Bu (⊥ b)", "relative_intensity": 0, "raman_active": false, "kinetic_energy": "O 79%"}, {"frequency_cm-1": 295, "symmetry": "Ag", "relative_intensity": null, "raman_active": true, "kinetic_energy": "O 63%, V 28%"}, {"frequency_cm-1": 298, "symmetry": "Au (∥ b)", "relative_intensity": 2, "raman_active": false, "kinetic_energy": "O 88%"}, {"frequency_cm-1": 307, "symmetry": "Bu (⊥ b)", "relative_intensity": 6, "raman_active": false, "kinetic_energy": "O 92%"}, {"frequency_cm-1": 319, "symmetry": "Bg", "relative_intensity": null, "raman_active": true, "kinetic_energy": "O 80%"}, {"frequency_cm-1": 328, "symmetry": "Ag", "relative_intensity": null, "raman_active": true, "kinetic_energy": "O 80%, As 15%"}, {"frequency_cm-1": 341, "symmetry": "Au (∥ b)", "relative_intensity": 21, "raman_active": false, "kinetic_energy": "O 71%, V 22%"}, {"frequency_cm-1": 345, "symmetry": "Bg", "relative_intensity": null, "raman_active": true, "kinetic_energy": "O 75%, V 23%"}, {"frequency_cm-1": 349, "symmetry": "Bu (⊥ b)", "relative_intensity": 2, "raman_active": false, "kinetic_energy": "O 88%"}, {"frequency_cm-1": 353, "symmetry": "Bg", "relative_intensity": null, "raman_active": true, "kinetic_energy": "O 87%"}, {"frequency_cm-1": 358, "symmetry": "Ag", "relative_intensity": null, "raman_active": true, "kinetic_energy": "O 92%"}, {"frequency_cm-1": 358, "symmetry": "Bu (⊥ b)", "relative_intensity": 46, "raman_active": false, "kinetic_energy": "O 81%"}, {"frequency_cm-1": 364, "symmetry": "Au (∥ b)", "relative_intensity": 0, "raman_active": false, "kinetic_energy": "O 89%"}, {"frequency_cm-1": 384, "symmetry": "Bg", "relative_intensity": null, "raman_active": true, "kinetic_energy": "O 84%"}, {"frequency_cm-1": 385, "symmetry": "Bu (⊥ b)", "relative_intensity": 3, "raman_active": false, "kinetic_energy": "O 84%"}, {"frequency_cm-1": 386, "symmetry": "Ag", "relative_intensity": null, "raman_active": true, "kinetic_energy": "O 83%"}, {"frequency_cm-1": 400, "symmetry": "Au (∥ b)", "relative_intensity": 1, "raman_active": false, "kinetic_energy": "O 87%"}, {"frequency_cm-1": 402, "symmetry": "Bu (⊥ b)", "relative_intensity": 18, "raman_active": false, "kinetic_energy": "O 49%, V 41%"}, {"frequency_cm-1": 420, "symmetry": "Bg", "relative_intensity": null, "raman_active": true, "kinetic_energy": "O 89%"}, {"frequency_cm-1": 421, "symmetry": "Au (∥ b)", "relative_intensity": 5, "raman_active": false, "kinetic_energy": "O 75%, V 18%"}, {"frequency_cm-1": 424, "symmetry": "Ag", "relative_intensity": null, "raman_active": true, "kinetic_energy": "O 87%"}, {"frequency_cm-1": 439, "symmetry": "Ag", "relative_intensity": null, "raman_active": true, "kinetic_energy": "O 88%"}, {"frequency_cm-1": 443, "symmetry": "Au (∥ b)", "relative_intensity": 0, "raman_active": false, "kinetic_energy": "O 66%, V 25%"}, {"frequency_cm-1": 445, "symmetry": "Bu (⊥ b)", "relative_intensity": 7, "raman_active": false, "kinetic_energy": "O 77%, V 17%"}, {"frequency_cm-1": 448, "symmetry": "Bg", "relative_intensity": null, "raman_active": true, "kinetic_energy": "O 89%"}, {"frequency_cm-1": 491, "symmetry": "Bu (⊥ b)", "relative_intensity": 36, "raman_active": false, "kinetic_energy": "O 95%"}, {"frequency_cm-1": 500, "symmetry": "Ag", "relative_intensity": null, "raman_active": true, "kinetic_energy": "O 87%"}, {"frequency_cm-1": 502, "symmetry": "Au (∥ b)", "relative_intensity": 26, "raman_active": false, "kinetic_energy": "O 86%"}, {"frequency_cm-1": 513, "symmetry": "Au (∥ b)", "relative_intensity": 14, "raman_active": false, "kinetic_energy": "O 79%"}, {"frequency_cm-1": 514, "symmetry": "Bg", "relative_intensity": null, "raman_active": true, "kinetic_energy": "O 91%"}, {"frequency_cm-1": 524, "symmetry": "Bu (⊥ b)", "relative_intensity": 7, "raman_active": false, "kinetic_energy": "O 80%"}, {"frequency_cm-1": 530, "symmetry": "Ag", "relative_intensity": null, "raman_active": true, "kinetic_energy": "O 75%"}, {"frequency_cm-1": 550, "symmetry": "Bg", "relative_intensity": null, "raman_active": true, "kinetic_energy": "O 75%"}, {"frequency_cm-1": 740, "symmetry": "Ag", "relative_intensity": null, "raman_active": true, "kinetic_energy": "O 85%", "motion": "stretches As–O"}, {"frequency_cm-1": 741, "symmetry": "Bg", "relative_intensity": null, "raman_active": true, "kinetic_energy": "O 84%, As 16%", "motion": "stretches As–O"}, {"frequency_cm-1": 745, "symmetry": "Au (∥ b)", "relative_intensity": 96, "raman_active": false, "kinetic_energy": "O 82%, As 16%", "motion": "stretches As–O"}, {"frequency_cm-1": 749, "symmetry": "Bu (⊥ b)", "relative_intensity": 100, "raman_active": false, "kinetic_energy": "O 83%, As 15%", "motion": "stretches As–O"}, {"frequency_cm-1": 759, "symmetry": "Ag", "relative_intensity": null, "raman_active": true, "kinetic_energy": "O 81%, As 17%", "motion": "stretches As–O"}, {"frequency_cm-1": 769, "symmetry": "Bu (⊥ b)", "relative_intensity": 21, "raman_active": false, "kinetic_energy": "O 84%", "motion": "stretches As–O"}, {"frequency_cm-1": 771, "symmetry": "Au (∥ b)", "relative_intensity": 0, "raman_active": false, "kinetic_energy": "O 84%", "motion": "stretches As–O"}, {"frequency_cm-1": 801, "symmetry": "Bu (⊥ b)", "relative_intensity": 28, "raman_active": false, "kinetic_energy": "O 90%", "motion": "stretches As–O"}, {"frequency_cm-1": 803, "symmetry": "Bg", "relative_intensity": null, "raman_active": true, "kinetic_energy": "O 91%", "motion": "stretches As–O"}, {"frequency_cm-1": 804, "symmetry": "Au (∥ b)", "relative_intensity": 3, "raman_active": false, "kinetic_energy": "O 90%", "motion": "stretches As–O"}, {"frequency_cm-1": 816, "symmetry": "Ag", "relative_intensity": null, "raman_active": true, "kinetic_energy": "O 93%", "motion": "stretches As–O"}, {"frequency_cm-1": 820, "symmetry": "Bg", "relative_intensity": null, "raman_active": true, "kinetic_energy": "O 83%", "motion": "stretches As–O and V–O"}, {"frequency_cm-1": 845, "symmetry": "Ag", "relative_intensity": null, "raman_active": true, "kinetic_energy": "O 80%, V 20%", "motion": "stretches V–O"}, {"frequency_cm-1": 856, "symmetry": "Bg", "relative_intensity": null, "raman_active": true, "kinetic_energy": "O 79%", "motion": "stretches V–O and As–O"}, {"frequency_cm-1": 873, "symmetry": "Bu (⊥ b)", "relative_intensity": 29, "raman_active": false, "kinetic_energy": "O 86%", "motion": "stretches As–O"}, {"frequency_cm-1": 877, "symmetry": "Au (∥ b)", "relative_intensity": 39, "raman_active": false, "kinetic_energy": "O 81%", "motion": "stretches As–O"}, {"frequency_cm-1": 887, "symmetry": "Au (∥ b)", "relative_intensity": 17, "raman_active": false, "kinetic_energy": "O 80%", "motion": "stretches As–O and V–O"}, {"frequency_cm-1": 889, "symmetry": "Ag", "relative_intensity": null, "raman_active": true, "kinetic_energy": "O 84%", "motion": "stretches As–O"}, {"frequency_cm-1": 894, "symmetry": "Bg", "relative_intensity": null, "raman_active": true, "kinetic_energy": "O 84%, As 15%", "motion": "stretches As–O"}, {"frequency_cm-1": 924, "symmetry": "Bu (⊥ b)", "relative_intensity": 10, "raman_active": false, "kinetic_energy": "O 76%, V 17%", "motion": "stretches V–O"}, {"frequency_cm-1": 944, "symmetry": "Bu (⊥ b)", "relative_intensity": 61, "raman_active": false, "kinetic_energy": "O 80%, V 20%", "motion": "stretches V–O"}, {"frequency_cm-1": 948, "symmetry": "Au (∥ b)", "relative_intensity": 1, "raman_active": false, "kinetic_energy": "O 81%, V 18%", "motion": "stretches V–O"}, {"frequency_cm-1": 968, "symmetry": "Ag", "relative_intensity": null, "raman_active": true, "kinetic_energy": "O 75%, V 24%", "motion": "stretches V–O"}, {"frequency_cm-1": 973, "symmetry": "Bg", "relative_intensity": null, "raman_active": true, "kinetic_energy": "O 74%, V 25%", "motion": "stretches V–O"}]}, "ground_state": {"method": "r²SCAN", "program": "dft", "energy_above_hull_meV_per_atom": 0, "magnetic_order": "none"}, "notes_on_the_results": {"notes": ["The second strongest line, at 745 cm⁻¹, is 96% as strong as the strongest, so a small error could make them change places.", "The Born charges, as means over directions and each element's atoms, are 2.96 for Ba, 4.32 for V, 3.71 for As and −1.83 for O. A line's dipole needn't follow from the mean Born charges, since their principal values run from 2.52 to 5.67 for V, from 2.76 to 5.00 for As and from −3.45 to −0.75 for O."]}, "run_times": {"this_property": ["r²SCAN DFPT Γ-point phonons, permittivity and Born charges with their ground state (36 atoms, 24 k-points, further k-points of its own for the field's response): 1.7 min on 16 vCPUs (AMD EPYC 9R45)."]}}